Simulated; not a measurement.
{"formula": "Y4O(NO3)(OH)9", "space_group": "P2_1", "property": "orbital make-up of the electronic states", "method": {"name": "r²SCAN, with Löwdin's projections of the states", "program": "our DFT code", "known_error": "In our tests on 61 crystals, our DFT code and VASP agreed within 0.05 eV on a centre and 1 point on a share nine times in ten, but another choice of orbitals often changes a share by 10 to 60% of itself, and typically moves a centre by 0.1 eV, or by 0.3 for an early metal's d and 0.7 for a metal's p."}, "notes": ["Our DFT code projects the states on free atoms' orbitals, made orthogonal by Löwdin's method, and our own script averages over energy, so counts and shares are approximate.", "A shell's centre is the mean energy of the middle 80% of its filled states, over all its element's atoms, and its marks are the means around their 10% and 90% points. Its count includes its share of the bonds, so a formally empty shell has one too.", "What a shell has below the lowest energy that is counted, as in the 2s bands of N, O and F, is left out, so its count can be short.", "Energies are from the valence-band top, and states are counted down to −12 eV. A shell may have gaps between its marks, so its centre is a mean and needn't be a level. Weight in a distant band can pull a mark far out, and the centre too.", "The shares of the highest filled and the lowest empty state are means over any states that are degenerate with them. Those within 0.3 eV can differ, since a flatter band nearby can outweigh that state.", "The rest of the states lies in shells that aren't named, such as most elements' outer s, or in no orbital, as between the atoms. Most metals' empty p shells aren't projected on, so their neighbours' counts and shares take in part of that weight.", "The d shell of Y is wide enough to take in part of the neighbours' states, so its weight in the filled states can be too high.", "The remaining notes are on the crystal's structure and ground state.", "The gap in r²SCAN is typically 20 to 30% too narrow, by our tests."], "values": {"filled_shells": {"N 2p": {"electrons_per_atom": 1.8, "centre_eV": -7.82, "lower_mark_eV": -8.2, "upper_mark_eV": -7.2}, "H 1s": {"electrons_per_atom": 0.3, "centre_eV": -5.02, "lower_mark_eV": -6.4, "upper_mark_eV": -3.8}, "Y 4d": {"electrons_per_atom": 1.1, "centre_eV": -2.33, "lower_mark_eV": -5.2, "upper_mark_eV": -0.8}, "O 2p": {"electrons_per_atom": 4.9, "centre_eV": -2.2, "lower_mark_eV": -5.8, "upper_mark_eV": -0.4}}, "shares_within_0.3_eV_of_the_valence_band_top_percent": {"O 2p": 96, "Y 4d": 2, "the rest": 2}, "shares_within_0.3_eV_of_the_conduction_band_bottom_percent": {"O 2p": 55, "N 2p": 37, "H 1s": 3, "Y 4d": 1, "the rest": 4}, "shares_of_the_highest_filled_state_percent": {"O 2p": 96, "Y 4d": 2, "the rest": 1}, "shares_of_the_lowest_empty_state_percent": {"O 2p": 54, "N 2p": 37, "H 1s": 3, "Y 4d": 1, "the rest": 5}}, "structure": {"cell": {"a": 3.623, "b": 16.411, "c": 9.362, "beta": 101.37}, "sites": [["N", "2a", 0.1955, 0.0006, 0.2542], ["H", "2a", 0.0199, 0.4784, 0.0657], ["H", "2a", 0.0708, 0.1593, 0.1454], ["H", "2a", 0.0871, 0.8501, 0.1667], ["H", "2a", 0.2945, 0.548, 0.5135], ["H", "2a", 0.3169, 0.3582, 0.5963], ["H", "2a", 0.2755, 0.9095, 0.5248], ["H", "2a", 0.36, 0.6868, 0.7045], ["H", "2a", 0.4786, 0.893, 0.9458], ["H", "2a", 0.6354, 0.0596, 0.0452], ["Y", "2a", 0.1325, 0.3297, 0.273], ["Y", "2a", 0.2069, 0.722, 0.4003], ["Y", "2a", 0.368, 0.0399, 0.7328], ["Y", "2a", 0.4704, 0.2272, 0.9466], ["O", "2a", 0.0502, 0.2135, 0.1034], ["O", "2a", 0.0224, 0.9624, 0.1449], ["O", "2a", 0.1202, 0.0733, 0.2736], ["O", "2a", 0.0811, 0.47, 0.1699], ["O", "2a", 0.0939, 0.791, 0.175], ["O", "2a", 0.2116, 0.5764, 0.422], ["O", "2a", 0.259, 0.3105, 0.5355], ["O", "2a", 0.3275, 0.7367, 0.6497], ["O", "2a", 0.3174, 0.9104, 0.6294], ["O", "2a", 0.351, 0.1753, 0.7194], ["O", "2a", 0.443, 0.9649, 0.3454], ["O", "2a", 0.4967, 0.0899, 0.964], ["O", "2a", 0.4547, 0.8399, 0.9019]], "relaxed_in": "r²SCAN", "starting_structure": "a calculated one from the Materials Project"}, "ground_state": {"method": "r²SCAN", "program": "our DFT code", "energy_above_hull_meV_per_atom": 0, "magnetic_order": "none"}, "run_times": {"this_property": ["Our DFT code, r²SCAN single point with density of states (54 atoms, 63 k-points, 384-point k-mesh for the density of states): 4.3 min on 16 vCPUs (AMD EPYC)."]}}